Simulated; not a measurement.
{"series": "Al(CH3CH(CH2)CH3)Br* → AlBr* + CH3CH(CH2)CH3* (CH3CH(CH2)CH3 is isobutyl, C4H9), on the clean faces of conductors", "what_changes": "the face", "about": "These values are gathered from the members' own records, and the series may have further members that aren't given here. A pair of members is compared in the methods that have both. The methods disagree on it if two put it in opposite orders, each by more than any stated margin, and it's otherwise too close to tell if one is within that margin. Signs are counted likewise. A percentage is null where the mean size is within the margin. Agreement between methods doesn't show that they're right.", "quantities": [{"quantity": "the reaction's energy, in eV", "methods_and_checks": ["Plane-wave PAW DFT. rev-vdW-DF2 made the structures and vibrations, from starts that learned potentials proposed, and r²SCAN+rVV10, optB88-vdW and RPBE are single points on those structures. optB88-vdW is close kin to rev-vdW-DF2, so their agreement shows little, and RPBE has no dispersion, so it binds large fragments too weakly. A star marks what is adsorbed. Each fragment is alone in its cell on a clean face, where a film that grows is crowded and rough. Energies are electronic, with no zero-point energy unless they say so. Against 9 binding energies of H, O and small molecules on Ru, Rh and Ir, derived from measurements, the mean absolute error was 0.33 eV (29% of the mean size) in rev-vdW-DF2, 0.49 (43%) in r²SCAN+rVV10, 0.33 (29%) in optB88-vdW and 0.29 (25%) in RPBE. In rev-vdW-DF2, all of them were too strong. RPBE's error is mostly that of NH₃ and two alkanes, which it binds too weakly or not at all. In rev-vdW-DF2, 7 differences between them of over 0.2 eV (0.61 on average) were 25% off, and 100% had the right sign. So rev-vdW-DF2 missed our pass mark (0.2 eV and 25%, with differences under 50% off and 85% right in sign). Trends between faces are barely tested. No measured case had a halogen, a precursor or a large ligand, or was on Mo or a compound. In all 26 whole reactions that were checked against tabulated enthalpies (of metal halides, carbonyls and RuO₄), all four methods put the way from the gaseous precursor to the film too far uphill, by a mean 1.6 to 1.9 eV a molecule (47% to 57% of the mean size). Their spread doesn't show this error, and how it's shared among the steps is unknown."], "members": [{"member": "Al₃Sc(111)", "rev-vdW-DF2": 0.41, "r²SCAN+rVV10": 0.33, "optB88-vdW": 0.48, "RPBE": 0.37}, {"member": "Al₃Ta(110)", "note": "AlBr* moves an atom of the slab by 0.83 Å, so it doesn't simply lie on the face as that was cut.", "rev-vdW-DF2": 0.63, "r²SCAN+rVV10": 0.82, "optB88-vdW": 0.6, "RPBE": 0.61}, {"member": "Al₃Ti(110)", "rev-vdW-DF2": 0.5, "r²SCAN+rVV10": 0.54, "optB88-vdW": 0.49, "RPBE": 0.38}, {"member": "D0₂₃-ZrAl₃(110)", "rev-vdW-DF2": 0.43, "r²SCAN+rVV10": 0.4, "optB88-vdW": 0.43, "RPBE": 0.3}, {"member": "γ-TiAl(110)", "rev-vdW-DF2": 0.38, "r²SCAN+rVV10": 0.42, "optB88-vdW": 0.37, "RPBE": 0.24}], "agreement": {"margin": 0.05, "all methods but RPBE": {"on_each_member's_sign": {"agree": 5, "disagree": 0}, "on_each_pair's_order": {"agree": 6, "disagree": 1, "too_close_to_tell": 3}}, "all methods": {"on_each_member's_sign": {"agree": 5, "disagree": 0}, "on_each_pair's_order": {"agree": 6, "disagree": 2, "too_close_to_tell": 2}}, "r²SCAN+rVV10 against rev-vdW-DF2": {"on_each_member's_sign": {"agree": 5, "disagree": 0}, "on_each_pair's_order": {"agree": 7, "disagree": 0, "too_close_to_tell": 3}, "mean_difference": 0.032, "mean_absolute_difference_as_percent_of_the_mean_size": 16.2, "mean_absolute_difference_in_changes_between_members_as_percent_of_their_mean_size": 103.4}, "optB88-vdW against rev-vdW-DF2": {"on_each_member's_sign": {"agree": 5, "disagree": 0}, "on_each_pair's_order": {"agree": 6, "disagree": 0, "too_close_to_tell": 4}, "mean_difference": 0.004, "mean_absolute_difference_as_percent_of_the_mean_size": 5.1, "mean_absolute_difference_in_changes_between_members_as_percent_of_their_mean_size": 35.6}, "RPBE against rev-vdW-DF2": {"on_each_member's_sign": {"agree": 5, "disagree": 0}, "on_each_pair's_order": {"agree": 6, "disagree": 0, "too_close_to_tell": 4}, "mean_difference": -0.09, "mean_absolute_difference_as_percent_of_the_mean_size": 19.1, "mean_absolute_difference_in_changes_between_members_as_percent_of_their_mean_size": 55.9}}}, {"quantity": "the barrier, as the rise from the reactants to the highest of them, the top and the products, in eV", "methods_and_checks": ["Plane-wave PAW DFT. rev-vdW-DF2 made the structures and vibrations, from starts that learned potentials proposed, and r²SCAN+rVV10, optB88-vdW and RPBE are single points on those structures. optB88-vdW is close kin to rev-vdW-DF2, so their agreement shows little, and RPBE has no dispersion, so it binds large fragments too weakly. A star marks what is adsorbed. Each fragment is alone in its cell on a clean face, where a film that grows is crowded and rough. Energies are electronic, with no zero-point energy unless they say so. Against 15 barriers of small molecules on Ru, Rh, Ir and NiAl, derived from measurements (three are those of functionals that match molecular beams, one of them RPBE), the mean absolute error was 0.41 eV (46% of the mean size) in rev-vdW-DF2, 0.50 (55%) in r²SCAN+rVV10, 0.35 (39%) in optB88-vdW and 0.16 (18%) in RPBE. On average rev-vdW-DF2 put the 7 from the gas 0.56 eV (77%) too low, the 5 splittings on the surface 0.29 eV (31%) too low and the 3 recombinations 0.28 eV (22%) too high. In rev-vdW-DF2, 29 differences between them of over 0.2 eV (0.87 on average) were 58% off, and 86% had the right sign. So rev-vdW-DF2 missed our pass mark (0.2 eV and 25%, with differences under 50% off and 85% right in sign). RPBE met it. Trends between faces are barely tested. No measured case had a halogen, a precursor or a large ligand, or was on Mo or a silicide. In all 26 whole reactions that were checked against tabulated enthalpies (of metal halides, carbonyls and RuO₄), all four methods put the way from the gaseous precursor to the film too far uphill, by a mean 1.6 to 1.9 eV a molecule (47% to 57% of the mean size). Their spread doesn't show this error, and how it's shared among the steps is unknown."], "members": [{"member": "Al₃Sc(111)", "rev-vdW-DF2": 1.18, "r²SCAN+rVV10": 1.22, "optB88-vdW": 1.21, "RPBE": 1.16}, {"member": "Al₃Ta(110)", "note": "AlBr* moves an atom of the slab by 0.83 Å, so it doesn't simply lie on the face as that was cut.", "r²SCAN+rVV10": 1.14, "optB88-vdW": 1.13, "RPBE": 1.09}, {"member": "Al₃Ti(110)", "rev-vdW-DF2": 0.5, "r²SCAN+rVV10": 0.54, "optB88-vdW": 0.49, "RPBE": 0.49}, {"member": "D0₂₃-ZrAl₃(110)", "rev-vdW-DF2": 0.47, "r²SCAN+rVV10": 0.44, "optB88-vdW": 0.49, "RPBE": 0.5}, {"member": "γ-TiAl(110)", "rev-vdW-DF2": 0.42, "r²SCAN+rVV10": 0.42, "optB88-vdW": 0.43, "RPBE": 0.44}]}]}